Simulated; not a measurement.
{"formula": "Y6ON5", "space_group": "C2/m", "property": "optical response and colour of a metal", "method": {"name": "r²SCAN", "program": "dft", "known_error": "In our tests on 21 metals, its reflectance near 633 nm missed the measured one by 4 percentage points in the median, but by 19 to 28 in copper, TiN and AuAl₂, and in an earlier test by 38 in VN."}, "notes": ["The spectrum is that of independent particles, without local fields or spin–orbit coupling. The free electrons' damping isn't calculated, but taken as 0.1 eV. The transitions between bands are smeared by 0.1 eV, and their lifetimes, which would smooth peaks and dips, are left out.", "A reflectance is a flat surface's at normal incidence, and the colour is that of its mirror reflection in daylight. They and ε are means over polarisations. The film is free-standing and has that mean ε, and the sunlight is AM1.5G. The sphere is far smaller than the wavelength, and a value for a range is a mean over photon energy. The dip is the lowest clear local minimum from 390 to 750 nm, and its place is only rough.", "The lowest plasmon is taken as the first energy at which ε₁ rises through zero with an ε₂ under 2, or under 5 if that zero is sharp. The strongest peak of energy loss can lie far higher."], "structure": {"cell": {"a": 5.969, "b": 10.342, "c": 5.972, "beta": 109.47}, "sites": [["Y", "4i", 0.2538, 0, 0.7458], ["Y", "8j", 0.2469, 0.3309, 0.748], ["O", "2a", 0, 0, 0], ["N", "2d", 0, 0.5, 0.5], ["N", "4g", 0, 0.3331, 0], ["N", "4h", 0, 0.1669, 0.5]], "relaxed_in": "r²SCAN", "starting_structure": "a calculated one from the Alexandria database"}, "values": {"unscreened_plasma_energy_of_free_electrons_eV": 3.94, "polarisation_of_plasmon_and_onset": "none, as they are those of the mean ε", "lowest_plasmon_eV": 1.57, "interband_onset_eV": null, "width_of_clear_window_above_plasmon_eV": 0.95, "reflectance_percent": {"450 nm": 22, "550 nm": 13, "633 nm": 6, "650 nm": 5}, "permittivity_at_633_nm": {"ε1": 2.8, "ε2": 0.24}, "dip_in_reflectance": {"wavelength_nm": 730, "reflectance_percent": 1}, "interband_ε2": {"0.5 eV": 1.2, "0.75 eV": 0.35, "1 eV": 0.17, "1.25 eV": 0.1, "1.5 eV": 0.07, "2 eV": 0.04, "3 eV": 3.4, "5 eV": 3.5}, "colour_CIELAB": {"L*": 42, "a*": -7, "b*": -18, "C*": 19}, "sunlight_absorbed_by_an_opaque_piece_percent": 59, "daylight_through_a_10_nm_film_percent": 92, "width_of_hyperbolic_range_eV": 0.0, "absorption_of_a_small_sphere_in_water_um2_per_um3": {"400 to 700 nm": 4.0, "700 to 1350 nm": 29}, "mean_interband_ε2_from_800_to_2500_nm": 0.27}, "ground_state": {"method": "r²SCAN", "program": "dft", "energy_above_hull_meV_per_atom": 0, "magnetic_order": "none"}, "notes_on_the_results": {"notes": ["With the transitions between bands, the lowest plasmon lies at 1.57 eV, where the mean ε₁ rises through zero and ε₂, with the free electrons' part, is 0.46.", "The mean ε₂ of the transitions between bands is already over 1 at 0.3 eV, the lowest energy that is looked at, so no onset is given. But it falls under 1 higher up. Counting only energies below 5 eV, it stays there longest from 0.53 eV, and that stretch ends at 2.52 eV. It stays under 1 from the plasmon up to 2.52 eV, which is a clear window of 0.95 eV.", "Between 0.5 and 5 eV, a small sphere of it in water absorbs with its most prominent peak at 1.29 eV, where its cross-section for each volume is 166 μm² per μm³ and ε is −3.4 + 0.79i. The sphere's plasmon needs ε₁ near −3.5 and a small ε₂.", "The remaining notes are on the crystal's structure and ground state.", "The ground state's Fermi level lies about 1.2 eV above a gap of about 0.8 eV, with 1 electron between them for every 12 atoms."]}, "run_times": {"this_property": ["r²SCAN single point with independent-particle optics (12 atoms, 360 k-points, 180-point k-mesh for the optics, 135 bands, k·p interpolation between the k-points): 43 s on 16 vCPUs (AMD EPYC)."]}}